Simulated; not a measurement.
{"series": "the passivants of one O vacancy (at O253, a vacancy of O) in a stack of orthorhombic Hf₀.₅Zr₀.₅O₂(100) on amorphous Al₂O₃, by the passivant", "what_changes": "the passivant", "about": "These values are gathered from the members' own records, and the series may have further members that aren't given here. A pair of members is compared in the methods that have both. The methods disagree on it if two put it in opposite orders, each by more than any stated margin, and it's otherwise too close to tell if one is within that margin. Signs are counted likewise. A percentage is null where the mean size is within the margin. Agreement between methods doesn't show that they're right.", "quantities": [{"quantity": "the binding energy against the free atoms or radicals, in eV, with the Fermi level at mid-gap in orthorhombic Hf₀.₅Zr₀.₅O₂", "methods_and_checks": ["Plane-wave PAW DFT, with waves that fade out about a cutoff of 510 eV and end at 561, the one k-point (¼, ¼, ¼) and 0.01 eV of Gaussian smearing. The meta-GGA r²SCAN and the screened hybrid HSE06 each relaxed all the atoms, at a fixed lattice. The learned potential PET-MAD proposed the forms. Each defect is in its lowest held charge, and a group such as OH is whole unless a note says otherwise. A layer's band edges are calculated apart, in the same functional on a k-mesh, and lined up by the potential at its inner atoms. They are the bulk material's, and lack a thin layer's confinement, though a monolayer's are those of the lone sheet. A crystal's have r²SCAN's shift from spin–orbit coupling, which nothing else has, and a glass's lie in the tails of its bands. Against 10 measured activation energies of H₂'s reaction with dangling bonds and of the H's loss, with zero-point terms, HSE06 was 0.35 eV off on average (16% of their size). That missed our marks, but beat predicting no change between like cases. The others' mean misses were: HISS 0.36 eV (17%), r²SCAN 0.39 eV (18%). At the Si and Ge of a channel, its barriers counted from H₂ in the gas were on average 0.33 eV too low (21%), and its energies to free an H atom 0.48 eV too high (18%). Some of the measured barriers count from H₂ dissolved in the oxide, which could move that first error by 0.1 eV (6%) either way. Those are all in Si, SiGe, SiC or SiO₂, and no other material's, passivant's or step's energy was checked. r²SCAN's anharmonic X–H stretches were on average 2.6% from 12 measured ones, some of them on free surfaces. That failed our check, as it did no better between like cases than predicting no change. Against 10 measured levels of dangling bonds at Si and SiC under SiO₂, HSE06 was 0.58 eV off on average (28% of the gap). That failed our check, as it did no better between like cases than predicting no change. On Si its +1/0 levels were on average 0.31 eV too low (28%), and its 0/−1 levels 0.13 eV too high (12%). On SiC those of a C adatom over a second-layer C, which may not be the measured centre, were 2.01 eV too high (62%). Against 46 measured levels of main-group defects in bulk crystals, placed in the middle of such stacks' channels, HSE06 gave a value for 43, and was 0.13 eV off on average (7% of the gap). That missed our marks, but beat predicting no change between like cases. Against 24 measured levels of transition metals placed likewise, HSE06 was 0.18 eV off on average (13% of the gap). That passed our check. Against 9 measured levels in insulators, which are less surely assigned, HSE06 gave a value for 7, and was 0.54 eV off on average (8% of the insulator's calculated gap), mostly too low. That missed our marks, but beat predicting no change between like cases. Against 36 measured valence offsets at insulators, HSE06 was 0.73 eV off on average (36% of their size), mostly too low. That missed our marks, but beat predicting no change between like cases. HSE06's isotropic hyperfine couplings were a median of 22% from 9 measured ones. That missed our marks, but beat predicting no change between like cases."], "members": [{"member": "2 F", "note": "At mid-gap HSE06 has the charge +2 when bare, and 0 with the passivant. With the passivant: In HSE06's charge +2 the stack's own anions have bonded to each other (O262–O277), which takes two holes. A level that makes such a bond may be the stack's own, and the search reaches it beside only some defects.", "HSE06": 8.56, "HISS": 8.5, "r²SCAN": 9.65}, {"member": "2 H", "note": "At mid-gap HSE06 has the charge +2 when bare, and +2 with the passivant. In HSE06's charge +4 the passivant has left the vacancy's neighbours, and bonds only to O211 and O274. That charge's energies and levels are those of the open vacancy with the passivant beside it. In HSE06's charge +3 the passivant has left the vacancy's neighbours, and bonds only to O211 and O235. That charge's energies and levels are those of the open vacancy with the passivant beside it.", "HSE06": 4.57, "HISS": 4.62, "r²SCAN": 4.69}, {"member": "Cl", "note": "At mid-gap HSE06 has the charge +2 when bare, and +1 with the passivant.", "HSE06": 1.27, "HISS": 1.15, "r²SCAN": 1.69}, {"member": "F", "note": "At mid-gap HSE06 has the charge +2 when bare, and +1 with the passivant.", "HSE06": 5.17, "HISS": 5.17, "r²SCAN": 5.72}, {"member": "H", "note": "At mid-gap HSE06 has the charge +2 when bare, and +3 with the passivant. In HSE06's charge +3 the passivant has left the vacancy's neighbours, and bonds only to O211. That charge's energies and levels are those of the open vacancy with the passivant beside it. In HSE06's charge +2 the passivant has left the vacancy's neighbours, and bonds only to O137. That charge's energies and levels are those of the open vacancy with the passivant beside it.", "HSE06": 2.19, "HISS": 2.35, "r²SCAN": 2.43}, {"member": "N", "note": "At mid-gap HSE06 has the charge +2 when bare, and −1 with the passivant. In HSE06's charge +5 the passivant has left the vacancy's neighbours, and bonds only to O274 and O261. That charge's energies and levels are those of the open vacancy with the passivant beside it. In HSE06's charge +2 and +1 the passivated vacancy has moved or spread, by the test that the bare one has. Such a charge's energies and levels include that rearrangement. With the passivant: In HSE06 these atoms have left their sites in the clean stack, by up to 2.7 Å: in charge +4, N286 and O274; in charge +2 and +1, N286 and O149. The energies and levels of such a charge include that rearrangement. ", "HSE06": 2.54, "HISS": 1.95, "r²SCAN": 3.29}, {"member": "NH", "note": "At mid-gap HSE06 has the charge +2 when bare, and 0 with the passivant. In HSE06's charge +6 the group has come apart, as H287 has left it. In HSE06's charge +5 the group has come apart, as H287 has left it. In HSE06's charge +4 the group has come apart, as H287 has left it. With the passivant: In HSE06 these atoms have left their sites in the clean stack, by up to 1.7 Å: in charge +6, O228. The energies and levels of such a charge include that rearrangement. With the passivant: In charge +6 and 0 the atoms ended in different forms in HSE06 and r²SCAN, so part of their difference is one of structure. ", "HSE06": 2.64, "HISS": 2.25, "r²SCAN": 3.24}], "agreement": {"margin": 0.05, "all methods": {"on_each_member's_sign": {"agree": 7, "disagree": 0}, "on_each_pair's_order": {"agree": 18, "disagree": 2, "too_close_to_tell": 1}}, "HISS against HSE06": {"on_each_member's_sign": {"agree": 7, "disagree": 0}, "on_each_pair's_order": {"agree": 19, "disagree": 2}, "mean_difference": -0.136, "mean_absolute_difference_as_percent_of_the_mean_size": 5.1, "mean_absolute_difference_in_changes_between_members_as_percent_of_their_mean_size": 10.9}, "r²SCAN against HSE06": {"on_each_member's_sign": {"agree": 7, "disagree": 0}, "on_each_pair's_order": {"agree": 20, "disagree": 0, "too_close_to_tell": 1}, "mean_difference": 0.539, "mean_absolute_difference_as_percent_of_the_mean_size": 14.0, "mean_absolute_difference_in_changes_between_members_as_percent_of_their_mean_size": 13.8}}}, {"quantity": "the energy that passivation takes up, in eV, with atoms exchanged with their elements and the Fermi level at mid-gap in orthorhombic Hf₀.₅Zr₀.₅O₂", "methods_and_checks": ["Plane-wave PAW DFT, with waves that fade out about a cutoff of 510 eV and end at 561, the one k-point (¼, ¼, ¼) and 0.01 eV of Gaussian smearing. The meta-GGA r²SCAN and the screened hybrid HSE06 each relaxed all the atoms, at a fixed lattice. The learned potential PET-MAD proposed the forms. Each defect is in its lowest held charge, and a group such as OH is whole unless a note says otherwise. A layer's band edges are calculated apart, in the same functional on a k-mesh, and lined up by the potential at its inner atoms. They are the bulk material's, and lack a thin layer's confinement, though a monolayer's are those of the lone sheet. A crystal's have r²SCAN's shift from spin–orbit coupling, which nothing else has, and a glass's lie in the tails of its bands. Against 10 measured activation energies of H₂'s reaction with dangling bonds and of the H's loss, with zero-point terms, HSE06 was 0.35 eV off on average (16% of their size). That missed our marks, but beat predicting no change between like cases. The others' mean misses were: HISS 0.36 eV (17%), r²SCAN 0.39 eV (18%). At the Si and Ge of a channel, its barriers counted from H₂ in the gas were on average 0.33 eV too low (21%), and its energies to free an H atom 0.48 eV too high (18%). Some of the measured barriers count from H₂ dissolved in the oxide, which could move that first error by 0.1 eV (6%) either way. Those are all in Si, SiGe, SiC or SiO₂, and no other material's, passivant's or step's energy was checked. r²SCAN's anharmonic X–H stretches were on average 2.6% from 12 measured ones, some of them on free surfaces. That failed our check, as it did no better between like cases than predicting no change. Against 10 measured levels of dangling bonds at Si and SiC under SiO₂, HSE06 was 0.58 eV off on average (28% of the gap). That failed our check, as it did no better between like cases than predicting no change. On Si its +1/0 levels were on average 0.31 eV too low (28%), and its 0/−1 levels 0.13 eV too high (12%). On SiC those of a C adatom over a second-layer C, which may not be the measured centre, were 2.01 eV too high (62%). Against 46 measured levels of main-group defects in bulk crystals, placed in the middle of such stacks' channels, HSE06 gave a value for 43, and was 0.13 eV off on average (7% of the gap). That missed our marks, but beat predicting no change between like cases. Against 24 measured levels of transition metals placed likewise, HSE06 was 0.18 eV off on average (13% of the gap). That passed our check. Against 9 measured levels in insulators, which are less surely assigned, HSE06 gave a value for 7, and was 0.54 eV off on average (8% of the insulator's calculated gap), mostly too low. That missed our marks, but beat predicting no change between like cases. Against 36 measured valence offsets at insulators, HSE06 was 0.73 eV off on average (36% of their size), mostly too low. That missed our marks, but beat predicting no change between like cases. HSE06's isotropic hyperfine couplings were a median of 22% from 9 measured ones. That missed our marks, but beat predicting no change between like cases."], "members": [{"member": "2 F", "note": "At mid-gap HSE06 has the charge +2 when bare, and 0 with the passivant. With the passivant: In HSE06's charge +2 the stack's own anions have bonded to each other (O262–O277), which takes two holes. A level that makes such a bond may be the stack's own, and the search reaches it beside only some defects.", "HSE06": -7.01, "HISS": -7.2, "r²SCAN": -7.94}, {"member": "2 H", "note": "At mid-gap HSE06 has the charge +2 when bare, and +2 with the passivant. In HSE06's charge +4 the passivant has left the vacancy's neighbours, and bonds only to O211 and O274. That charge's energies and levels are those of the open vacancy with the passivant beside it. In HSE06's charge +3 the passivant has left the vacancy's neighbours, and bonds only to O211 and O235. That charge's energies and levels are those of the open vacancy with the passivant beside it.", "HSE06": -0.04, "HISS": -0.1, "r²SCAN": -0.03}, {"member": "2 N in place of 2 O beside it", "note": "At mid-gap HSE06 has the charge +2 when bare, and 0 with the passivant. With the passivant: In charge −2 the atoms ended in different forms in HSE06 and r²SCAN, so part of their difference is one of structure.", "HSE06": 8.51, "HISS": 9.19, "r²SCAN": 8.16}, {"member": "Cl", "note": "At mid-gap HSE06 has the charge +2 when bare, and +1 with the passivant.", "HSE06": 0.04, "HISS": 0.06, "r²SCAN": -0.4}, {"member": "F", "note": "At mid-gap HSE06 has the charge +2 when bare, and +1 with the passivant.", "HSE06": -4.39, "HISS": -4.52, "r²SCAN": -4.86}, {"member": "H", "note": "At mid-gap HSE06 has the charge +2 when bare, and +3 with the passivant. In HSE06's charge +3 the passivant has left the vacancy's neighbours, and bonds only to O211. That charge's energies and levels are those of the open vacancy with the passivant beside it. In HSE06's charge +2 the passivant has left the vacancy's neighbours, and bonds only to O137. That charge's energies and levels are those of the open vacancy with the passivant beside it.", "HSE06": 0.08, "HISS": -0.09, "r²SCAN": -0.1}, {"member": "N", "note": "At mid-gap HSE06 has the charge +2 when bare, and −1 with the passivant. In HSE06's charge +5 the passivant has left the vacancy's neighbours, and bonds only to O274 and O261. That charge's energies and levels are those of the open vacancy with the passivant beside it. In HSE06's charge +2 and +1 the passivated vacancy has moved or spread, by the test that the bare one has. Such a charge's energies and levels include that rearrangement. With the passivant: In HSE06 these atoms have left their sites in the clean stack, by up to 2.7 Å: in charge +4, N286 and O274; in charge +2 and +1, N286 and O149. The energies and levels of such a charge include that rearrangement. ", "HSE06": 2.37, "HISS": 2.74, "r²SCAN": 1.5}, {"member": "NH", "note": "At mid-gap HSE06 has the charge +2 when bare, and 0 with the passivant. In HSE06's charge +6 the group has come apart, as H287 has left it. In HSE06's charge +5 the group has come apart, as H287 has left it. In HSE06's charge +4 the group has come apart, as H287 has left it. With the passivant: In HSE06 these atoms have left their sites in the clean stack, by up to 1.7 Å: in charge +6, O228. The energies and levels of such a charge include that rearrangement. With the passivant: In charge +6 and 0 the atoms ended in different forms in HSE06 and r²SCAN, so part of their difference is one of structure. ", "HSE06": 0.83, "HISS": 1.06, "r²SCAN": 0.22}], "agreement": {"margin": 0.05, "all methods": {"on_each_member's_sign": {"agree": 5, "disagree": 2, "too_close_to_tell": 1}, "on_each_pair's_order": {"agree": 25, "disagree": 3}}, "HISS against HSE06": {"on_each_member's_sign": {"agree": 5, "disagree": 1, "too_close_to_tell": 2}, "on_each_pair's_order": {"agree": 26, "disagree": 0, "too_close_to_tell": 2}, "mean_difference": 0.0937, "mean_absolute_difference_as_percent_of_the_mean_size": 8.0, "mean_absolute_difference_in_changes_between_members_as_percent_of_their_mean_size": 6.9}, "r²SCAN against HSE06": {"on_each_member's_sign": {"agree": 5, "disagree": 1, "too_close_to_tell": 2}, "on_each_pair's_order": {"agree": 25, "disagree": 2, "too_close_to_tell": 1}, "mean_difference": -0.48, "mean_absolute_difference_as_percent_of_the_mean_size": 16.6, "mean_absolute_difference_in_changes_between_members_as_percent_of_their_mean_size": 7.5}}}, {"quantity": "the level +2/+1 with the passivant, in eV over the valence edge of orthorhombic Hf₀.₅Zr₀.₅O₂", "methods_and_checks": ["Plane-wave PAW DFT, with waves that fade out about a cutoff of 510 eV and end at 561, the one k-point (¼, ¼, ¼) and 0.01 eV of Gaussian smearing. The meta-GGA r²SCAN and the screened hybrid HSE06 each relaxed all the atoms, at a fixed lattice. The learned potential PET-MAD proposed the forms. Each defect is in its lowest held charge, and a group such as OH is whole unless a note says otherwise. A layer's band edges are calculated apart, in the same functional on a k-mesh, and lined up by the potential at its inner atoms. They are the bulk material's, and lack a thin layer's confinement, though a monolayer's are those of the lone sheet. A crystal's have r²SCAN's shift from spin–orbit coupling, which nothing else has, and a glass's lie in the tails of its bands. Against 10 measured activation energies of H₂'s reaction with dangling bonds and of the H's loss, with zero-point terms, HSE06 was 0.35 eV off on average (16% of their size). That missed our marks, but beat predicting no change between like cases. The others' mean misses were: HISS 0.36 eV (17%), r²SCAN 0.39 eV (18%). At the Si and Ge of a channel, its barriers counted from H₂ in the gas were on average 0.33 eV too low (21%), and its energies to free an H atom 0.48 eV too high (18%). Some of the measured barriers count from H₂ dissolved in the oxide, which could move that first error by 0.1 eV (6%) either way. Those are all in Si, SiGe, SiC or SiO₂, and no other material's, passivant's or step's energy was checked. r²SCAN's anharmonic X–H stretches were on average 2.6% from 12 measured ones, some of them on free surfaces. That failed our check, as it did no better between like cases than predicting no change. Against 10 measured levels of dangling bonds at Si and SiC under SiO₂, HSE06 was 0.58 eV off on average (28% of the gap). That failed our check, as it did no better between like cases than predicting no change. On Si its +1/0 levels were on average 0.31 eV too low (28%), and its 0/−1 levels 0.13 eV too high (12%). On SiC those of a C adatom over a second-layer C, which may not be the measured centre, were 2.01 eV too high (62%). Against 46 measured levels of main-group defects in bulk crystals, placed in the middle of such stacks' channels, HSE06 gave a value for 43, and was 0.13 eV off on average (7% of the gap). That missed our marks, but beat predicting no change between like cases. Against 24 measured levels of transition metals placed likewise, HSE06 was 0.18 eV off on average (13% of the gap). That passed our check. Against 9 measured levels in insulators, which are less surely assigned, HSE06 gave a value for 7, and was 0.54 eV off on average (8% of the insulator's calculated gap), mostly too low. That missed our marks, but beat predicting no change between like cases. Against 36 measured valence offsets at insulators, HSE06 was 0.73 eV off on average (36% of their size), mostly too low. That missed our marks, but beat predicting no change between like cases. HSE06's isotropic hyperfine couplings were a median of 22% from 9 measured ones. That missed our marks, but beat predicting no change between like cases."], "members": [{"member": "2 F", "note": "In HSE06 these two charges are never the lowest together. With the passivant: In HSE06's charge +2 the stack's own anions have bonded to each other (O262–O277), which takes two holes. A level that makes such a bond may be the stack's own, and the search reaches it beside only some defects.", "HSE06": 1.74, "HISS": 2.32, "TASK": 0.83}, {"member": "2 H", "note": "In HSE06 these two charges are never the lowest together. In HSE06's charge +4 the passivant has left the vacancy's neighbours, and bonds only to O211 and O274. That charge's energies and levels are those of the open vacancy with the passivant beside it. In HSE06's charge +3 the passivant has left the vacancy's neighbours, and bonds only to O211 and O235. That charge's energies and levels are those of the open vacancy with the passivant beside it.", "HSE06": 5.0, "HISS": 5.77, "TASK": 4.67, "r²SCAN": 4.17}, {"member": "2 N in place of 2 O beside it", "note": "In HSE06 these two charges are never the lowest together. With the passivant: In charge −2 the atoms ended in different forms in HSE06 and r²SCAN, so part of their difference is one of structure.", "HSE06": 2.77, "HISS": 3.26, "TASK": 1.88, "r²SCAN": 1.75}, {"member": "H", "note": "In HSE06 these two charges are never the lowest together. In HSE06's charge +3 the passivant has left the vacancy's neighbours, and bonds only to O211. That charge's energies and levels are those of the open vacancy with the passivant beside it. In HSE06's charge +2 the passivant has left the vacancy's neighbours, and bonds only to O137. That charge's energies and levels are those of the open vacancy with the passivant beside it.", "HSE06": 1.45, "HISS": 1.97, "TASK": 0.45, "r²SCAN": 0.61}, {"member": "N", "note": "In HSE06's charge +5 the passivant has left the vacancy's neighbours, and bonds only to O274 and O261. That charge's energies and levels are those of the open vacancy with the passivant beside it. In HSE06's charge +2 and +1 the passivated vacancy has moved or spread, by the test that the bare one has. Such a charge's energies and levels include that rearrangement. With the passivant: In HSE06 these atoms have left their sites in the clean stack, by up to 2.7 Å: in charge +4, N286 and O274; in charge +2 and +1, N286 and O149. The energies and levels of such a charge include that rearrangement. ", "HSE06": 1.87, "HISS": 2.51, "TASK": 1.16, "r²SCAN": 1.08}, {"member": "NH", "note": "In HSE06's charge +6 the group has come apart, as H287 has left it. In HSE06's charge +5 the group has come apart, as H287 has left it. In HSE06's charge +4 the group has come apart, as H287 has left it. With the passivant: In HSE06 these atoms have left their sites in the clean stack, by up to 1.7 Å: in charge +6, O228. The energies and levels of such a charge include that rearrangement. With the passivant: In charge +6 and 0 the atoms ended in different forms in HSE06 and r²SCAN, so part of their difference is one of structure. ", "HSE06": 1.86, "HISS": 2.42, "TASK": 0.61, "r²SCAN": 0.76}], "agreement": {"margin": 0.05, "HISS against HSE06": {"on_each_member's_sign": {"agree": 6, "disagree": 0}, "on_each_pair's_order": {"agree": 14, "disagree": 0, "too_close_to_tell": 1}, "mean_difference": 0.593, "mean_absolute_difference_as_percent_of_the_mean_size": 24.2, "mean_absolute_difference_in_changes_between_members_as_percent_of_their_mean_size": 8.5}, "TASK against HSE06": {"on_each_member's_sign": {"agree": 6, "disagree": 0}, "on_each_pair's_order": {"agree": 13, "disagree": 1, "too_close_to_tell": 1}, "mean_difference": -0.848, "mean_absolute_difference_as_percent_of_the_mean_size": 34.6, "mean_absolute_difference_in_changes_between_members_as_percent_of_their_mean_size": 26.3}, "r²SCAN against HSE06": {"on_each_member's_sign": {"agree": 5, "disagree": 0}, "on_each_pair's_order": {"agree": 9, "disagree": 0, "too_close_to_tell": 1}, "mean_difference": -0.916, "mean_absolute_difference_as_percent_of_the_mean_size": 35.4, "mean_absolute_difference_in_changes_between_members_as_percent_of_their_mean_size": 10.1}}}, {"quantity": "the level +2/0 with the passivant, in eV over the valence edge of orthorhombic Hf₀.₅Zr₀.₅O₂", "methods_and_checks": ["Plane-wave PAW DFT, with waves that fade out about a cutoff of 510 eV and end at 561, the one k-point (¼, ¼, ¼) and 0.01 eV of Gaussian smearing. The meta-GGA r²SCAN and the screened hybrid HSE06 each relaxed all the atoms, at a fixed lattice. The learned potential PET-MAD proposed the forms. Each defect is in its lowest held charge, and a group such as OH is whole unless a note says otherwise. A layer's band edges are calculated apart, in the same functional on a k-mesh, and lined up by the potential at its inner atoms. They are the bulk material's, and lack a thin layer's confinement, though a monolayer's are those of the lone sheet. A crystal's have r²SCAN's shift from spin–orbit coupling, which nothing else has, and a glass's lie in the tails of its bands. Against 10 measured activation energies of H₂'s reaction with dangling bonds and of the H's loss, with zero-point terms, HSE06 was 0.35 eV off on average (16% of their size). That missed our marks, but beat predicting no change between like cases. The others' mean misses were: HISS 0.36 eV (17%), r²SCAN 0.39 eV (18%). At the Si and Ge of a channel, its barriers counted from H₂ in the gas were on average 0.33 eV too low (21%), and its energies to free an H atom 0.48 eV too high (18%). Some of the measured barriers count from H₂ dissolved in the oxide, which could move that first error by 0.1 eV (6%) either way. Those are all in Si, SiGe, SiC or SiO₂, and no other material's, passivant's or step's energy was checked. r²SCAN's anharmonic X–H stretches were on average 2.6% from 12 measured ones, some of them on free surfaces. That failed our check, as it did no better between like cases than predicting no change. Against 10 measured levels of dangling bonds at Si and SiC under SiO₂, HSE06 was 0.58 eV off on average (28% of the gap). That failed our check, as it did no better between like cases than predicting no change. On Si its +1/0 levels were on average 0.31 eV too low (28%), and its 0/−1 levels 0.13 eV too high (12%). On SiC those of a C adatom over a second-layer C, which may not be the measured centre, were 2.01 eV too high (62%). Against 46 measured levels of main-group defects in bulk crystals, placed in the middle of such stacks' channels, HSE06 gave a value for 43, and was 0.13 eV off on average (7% of the gap). That missed our marks, but beat predicting no change between like cases. Against 24 measured levels of transition metals placed likewise, HSE06 was 0.18 eV off on average (13% of the gap). That passed our check. Against 9 measured levels in insulators, which are less surely assigned, HSE06 gave a value for 7, and was 0.54 eV off on average (8% of the insulator's calculated gap), mostly too low. That missed our marks, but beat predicting no change between like cases. Against 36 measured valence offsets at insulators, HSE06 was 0.73 eV off on average (36% of their size), mostly too low. That missed our marks, but beat predicting no change between like cases. HSE06's isotropic hyperfine couplings were a median of 22% from 9 measured ones. That missed our marks, but beat predicting no change between like cases."], "members": [{"member": "2 F", "note": "With the passivant: In HSE06's charge +2 the stack's own anions have bonded to each other (O262–O277), which takes two holes. A level that makes such a bond may be the stack's own, and the search reaches it beside only some defects.", "HSE06": 1.47, "HISS": 2.0, "TASK": 0.67}, {"member": "2 H", "note": "In HSE06's charge +4 the passivant has left the vacancy's neighbours, and bonds only to O211 and O274. That charge's energies and levels are those of the open vacancy with the passivant beside it. In HSE06's charge +3 the passivant has left the vacancy's neighbours, and bonds only to O211 and O235. That charge's energies and levels are those of the open vacancy with the passivant beside it.", "HSE06": 3.84, "HISS": 4.49, "TASK": 3.23, "r²SCAN": 3.03}, {"member": "2 N in place of 2 O beside it", "note": "With the passivant: In charge −2 the atoms ended in different forms in HSE06 and r²SCAN, so part of their difference is one of structure.", "HSE06": 2.53, "HISS": 3.13, "TASK": 1.78, "r²SCAN": 1.67}], "agreement": {"margin": 0.05, "HISS against HSE06": {"on_each_member's_sign": {"agree": 3, "disagree": 0}, "on_each_pair's_order": {"agree": 3, "disagree": 0}, "mean_difference": 0.593, "mean_absolute_difference_as_percent_of_the_mean_size": 22.7, "mean_absolute_difference_in_changes_between_members_as_percent_of_their_mean_size": 5.1}, "TASK against HSE06": {"on_each_member's_sign": {"agree": 3, "disagree": 0}, "on_each_pair's_order": {"agree": 3, "disagree": 0}, "mean_difference": -0.72, "mean_absolute_difference_as_percent_of_the_mean_size": 27.6, "mean_absolute_difference_in_changes_between_members_as_percent_of_their_mean_size": 8.0}, "r²SCAN against HSE06": {"on_each_member's_sign": {"agree": 2, "disagree": 0}, "on_each_pair's_order": {"agree": 1, "disagree": 0}, "mean_difference": -0.835, "mean_absolute_difference_as_percent_of_the_mean_size": 26.2, "mean_absolute_difference_in_changes_between_members_as_percent_of_their_mean_size": 3.8}}}, {"quantity": "the level +1/0 with the passivant, in eV over the valence edge of orthorhombic Hf₀.₅Zr₀.₅O₂", "methods_and_checks": ["Plane-wave PAW DFT, with waves that fade out about a cutoff of 510 eV and end at 561, the one k-point (¼, ¼, ¼) and 0.01 eV of Gaussian smearing. The meta-GGA r²SCAN and the screened hybrid HSE06 each relaxed all the atoms, at a fixed lattice. The learned potential PET-MAD proposed the forms. Each defect is in its lowest held charge, and a group such as OH is whole unless a note says otherwise. A layer's band edges are calculated apart, in the same functional on a k-mesh, and lined up by the potential at its inner atoms. They are the bulk material's, and lack a thin layer's confinement, though a monolayer's are those of the lone sheet. A crystal's have r²SCAN's shift from spin–orbit coupling, which nothing else has, and a glass's lie in the tails of its bands. Against 10 measured activation energies of H₂'s reaction with dangling bonds and of the H's loss, with zero-point terms, HSE06 was 0.35 eV off on average (16% of their size). That missed our marks, but beat predicting no change between like cases. The others' mean misses were: HISS 0.36 eV (17%), r²SCAN 0.39 eV (18%). At the Si and Ge of a channel, its barriers counted from H₂ in the gas were on average 0.33 eV too low (21%), and its energies to free an H atom 0.48 eV too high (18%). Some of the measured barriers count from H₂ dissolved in the oxide, which could move that first error by 0.1 eV (6%) either way. Those are all in Si, SiGe, SiC or SiO₂, and no other material's, passivant's or step's energy was checked. r²SCAN's anharmonic X–H stretches were on average 2.6% from 12 measured ones, some of them on free surfaces. That failed our check, as it did no better between like cases than predicting no change. Against 10 measured levels of dangling bonds at Si and SiC under SiO₂, HSE06 was 0.58 eV off on average (28% of the gap). That failed our check, as it did no better between like cases than predicting no change. On Si its +1/0 levels were on average 0.31 eV too low (28%), and its 0/−1 levels 0.13 eV too high (12%). On SiC those of a C adatom over a second-layer C, which may not be the measured centre, were 2.01 eV too high (62%). Against 46 measured levels of main-group defects in bulk crystals, placed in the middle of such stacks' channels, HSE06 gave a value for 43, and was 0.13 eV off on average (7% of the gap). That missed our marks, but beat predicting no change between like cases. Against 24 measured levels of transition metals placed likewise, HSE06 was 0.18 eV off on average (13% of the gap). That passed our check. Against 9 measured levels in insulators, which are less surely assigned, HSE06 gave a value for 7, and was 0.54 eV off on average (8% of the insulator's calculated gap), mostly too low. That missed our marks, but beat predicting no change between like cases. Against 36 measured valence offsets at insulators, HSE06 was 0.73 eV off on average (36% of their size), mostly too low. That missed our marks, but beat predicting no change between like cases. HSE06's isotropic hyperfine couplings were a median of 22% from 9 measured ones. That missed our marks, but beat predicting no change between like cases."], "members": [{"member": "2 F", "note": "In HSE06 these two charges are never the lowest together. With the passivant: In HSE06's charge +2 the stack's own anions have bonded to each other (O262–O277), which takes two holes. A level that makes such a bond may be the stack's own, and the search reaches it beside only some defects.", "HSE06": 1.19, "HISS": 1.68, "TASK": 0.52, "r²SCAN": 0.59}, {"member": "2 H", "note": "In HSE06 these two charges are never the lowest together. In HSE06's charge +4 the passivant has left the vacancy's neighbours, and bonds only to O211 and O274. That charge's energies and levels are those of the open vacancy with the passivant beside it. In HSE06's charge +3 the passivant has left the vacancy's neighbours, and bonds only to O211 and O235. That charge's energies and levels are those of the open vacancy with the passivant beside it.", "HSE06": 2.68, "HISS": 3.2, "TASK": 1.79, "r²SCAN": 1.88}, {"member": "2 N in place of 2 O beside it", "note": "In HSE06 these two charges are never the lowest together. With the passivant: In charge −2 the atoms ended in different forms in HSE06 and r²SCAN, so part of their difference is one of structure.", "HSE06": 2.3, "HISS": 3.0, "TASK": 1.69, "r²SCAN": 1.6}, {"member": "N", "note": "In HSE06 these two charges are never the lowest together. In HSE06's charge +5 the passivant has left the vacancy's neighbours, and bonds only to O274 and O261. That charge's energies and levels are those of the open vacancy with the passivant beside it. In HSE06's charge +2 and +1 the passivated vacancy has moved or spread, by the test that the bare one has. Such a charge's energies and levels include that rearrangement. With the passivant: In HSE06 these atoms have left their sites in the clean stack, by up to 2.7 Å: in charge +4, N286 and O274; in charge +2 and +1, N286 and O149. The energies and levels of such a charge include that rearrangement. ", "HSE06": 2.96, "HISS": 3.43, "TASK": 2.05, "r²SCAN": 2.0}, {"member": "NH", "note": "In HSE06's charge +6 the group has come apart, as H287 has left it. In HSE06's charge +5 the group has come apart, as H287 has left it. In HSE06's charge +4 the group has come apart, as H287 has left it. With the passivant: In HSE06 these atoms have left their sites in the clean stack, by up to 1.7 Å: in charge +6, O228. The energies and levels of such a charge include that rearrangement. With the passivant: In charge +6 and 0 the atoms ended in different forms in HSE06 and r²SCAN, so part of their difference is one of structure. ", "HSE06": 1.97, "HISS": 2.62, "TASK": 1.42, "r²SCAN": 1.34}], "agreement": {"margin": 0.05, "HISS against HSE06": {"on_each_member's_sign": {"agree": 5, "disagree": 0}, "on_each_pair's_order": {"agree": 10, "disagree": 0}, "mean_difference": 0.566, "mean_absolute_difference_as_percent_of_the_mean_size": 25.5, "mean_absolute_difference_in_changes_between_members_as_percent_of_their_mean_size": 14.6}, "TASK against HSE06": {"on_each_member's_sign": {"agree": 5, "disagree": 0}, "on_each_pair's_order": {"agree": 10, "disagree": 0}, "mean_difference": -0.726, "mean_absolute_difference_as_percent_of_the_mean_size": 32.7, "mean_absolute_difference_in_changes_between_members_as_percent_of_their_mean_size": 23.5}, "r²SCAN against HSE06": {"on_each_member's_sign": {"agree": 5, "disagree": 0}, "on_each_pair's_order": {"agree": 10, "disagree": 0}, "mean_difference": -0.738, "mean_absolute_difference_as_percent_of_the_mean_size": 33.2, "mean_absolute_difference_in_changes_between_members_as_percent_of_their_mean_size": 20.9}}}, {"quantity": "the level +4/+3 with the passivant, in eV over the valence edge of orthorhombic Hf₀.₅Zr₀.₅O₂", "methods_and_checks": ["Plane-wave PAW DFT, with waves that fade out about a cutoff of 510 eV and end at 561, the one k-point (¼, ¼, ¼) and 0.01 eV of Gaussian smearing. The meta-GGA r²SCAN and the screened hybrid HSE06 each relaxed all the atoms, at a fixed lattice. The learned potential PET-MAD proposed the forms. Each defect is in its lowest held charge, and a group such as OH is whole unless a note says otherwise. A layer's band edges are calculated apart, in the same functional on a k-mesh, and lined up by the potential at its inner atoms. They are the bulk material's, and lack a thin layer's confinement, though a monolayer's are those of the lone sheet. A crystal's have r²SCAN's shift from spin–orbit coupling, which nothing else has, and a glass's lie in the tails of its bands. Against 10 measured activation energies of H₂'s reaction with dangling bonds and of the H's loss, with zero-point terms, HSE06 was 0.35 eV off on average (16% of their size). That missed our marks, but beat predicting no change between like cases. The others' mean misses were: HISS 0.36 eV (17%), r²SCAN 0.39 eV (18%). At the Si and Ge of a channel, its barriers counted from H₂ in the gas were on average 0.33 eV too low (21%), and its energies to free an H atom 0.48 eV too high (18%). Some of the measured barriers count from H₂ dissolved in the oxide, which could move that first error by 0.1 eV (6%) either way. Those are all in Si, SiGe, SiC or SiO₂, and no other material's, passivant's or step's energy was checked. r²SCAN's anharmonic X–H stretches were on average 2.6% from 12 measured ones, some of them on free surfaces. That failed our check, as it did no better between like cases than predicting no change. Against 10 measured levels of dangling bonds at Si and SiC under SiO₂, HSE06 was 0.58 eV off on average (28% of the gap). That failed our check, as it did no better between like cases than predicting no change. On Si its +1/0 levels were on average 0.31 eV too low (28%), and its 0/−1 levels 0.13 eV too high (12%). On SiC those of a C adatom over a second-layer C, which may not be the measured centre, were 2.01 eV too high (62%). Against 46 measured levels of main-group defects in bulk crystals, placed in the middle of such stacks' channels, HSE06 gave a value for 43, and was 0.13 eV off on average (7% of the gap). That missed our marks, but beat predicting no change between like cases. Against 24 measured levels of transition metals placed likewise, HSE06 was 0.18 eV off on average (13% of the gap). That passed our check. Against 9 measured levels in insulators, which are less surely assigned, HSE06 gave a value for 7, and was 0.54 eV off on average (8% of the insulator's calculated gap), mostly too low. That missed our marks, but beat predicting no change between like cases. Against 36 measured valence offsets at insulators, HSE06 was 0.73 eV off on average (36% of their size), mostly too low. That missed our marks, but beat predicting no change between like cases. HSE06's isotropic hyperfine couplings were a median of 22% from 9 measured ones. That missed our marks, but beat predicting no change between like cases."], "members": [{"member": "2 H", "note": "In HSE06 these two charges are never the lowest together. In HSE06's charge +4 the passivant has left the vacancy's neighbours, and bonds only to O211 and O274. That charge's energies and levels are those of the open vacancy with the passivant beside it. In HSE06's charge +3 the passivant has left the vacancy's neighbours, and bonds only to O211 and O235. That charge's energies and levels are those of the open vacancy with the passivant beside it.", "HSE06": 4.2, "HISS": 4.84, "TASK": 3.77, "r²SCAN": 3.37}, {"member": "N", "note": "In HSE06 these two charges are never the lowest together. In HSE06's charge +5 the passivant has left the vacancy's neighbours, and bonds only to O274 and O261. That charge's energies and levels are those of the open vacancy with the passivant beside it. In HSE06's charge +2 and +1 the passivated vacancy has moved or spread, by the test that the bare one has. Such a charge's energies and levels include that rearrangement. With the passivant: In HSE06 these atoms have left their sites in the clean stack, by up to 2.7 Å: in charge +4, N286 and O274; in charge +2 and +1, N286 and O149. The energies and levels of such a charge include that rearrangement. ", "HSE06": 1.75, "HISS": 2.18, "TASK": 0.54, "r²SCAN": 0.69}], "agreement": {"margin": 0.05, "HISS against HSE06": {"on_each_member's_sign": {"agree": 2, "disagree": 0}, "on_each_pair's_order": {"agree": 1, "disagree": 0}, "mean_difference": 0.535, "mean_absolute_difference_as_percent_of_the_mean_size": 18.0, "mean_absolute_difference_in_changes_between_members_as_percent_of_their_mean_size": 8.6}, "TASK against HSE06": {"on_each_member's_sign": {"agree": 2, "disagree": 0}, "on_each_pair's_order": {"agree": 1, "disagree": 0}, "mean_difference": -0.82, "mean_absolute_difference_as_percent_of_the_mean_size": 27.6, "mean_absolute_difference_in_changes_between_members_as_percent_of_their_mean_size": 31.8}, "r²SCAN against HSE06": {"on_each_member's_sign": {"agree": 2, "disagree": 0}, "on_each_pair's_order": {"agree": 1, "disagree": 0}, "mean_difference": -0.945, "mean_absolute_difference_as_percent_of_the_mean_size": 31.8, "mean_absolute_difference_in_changes_between_members_as_percent_of_their_mean_size": 9.4}}}, {"quantity": "the level +4/+2 with the passivant, in eV over the valence edge of orthorhombic Hf₀.₅Zr₀.₅O₂", "methods_and_checks": ["Plane-wave PAW DFT, with waves that fade out about a cutoff of 510 eV and end at 561, the one k-point (¼, ¼, ¼) and 0.01 eV of Gaussian smearing. The meta-GGA r²SCAN and the screened hybrid HSE06 each relaxed all the atoms, at a fixed lattice. The learned potential PET-MAD proposed the forms. Each defect is in its lowest held charge, and a group such as OH is whole unless a note says otherwise. A layer's band edges are calculated apart, in the same functional on a k-mesh, and lined up by the potential at its inner atoms. They are the bulk material's, and lack a thin layer's confinement, though a monolayer's are those of the lone sheet. A crystal's have r²SCAN's shift from spin–orbit coupling, which nothing else has, and a glass's lie in the tails of its bands. Against 10 measured activation energies of H₂'s reaction with dangling bonds and of the H's loss, with zero-point terms, HSE06 was 0.35 eV off on average (16% of their size). That missed our marks, but beat predicting no change between like cases. The others' mean misses were: HISS 0.36 eV (17%), r²SCAN 0.39 eV (18%). At the Si and Ge of a channel, its barriers counted from H₂ in the gas were on average 0.33 eV too low (21%), and its energies to free an H atom 0.48 eV too high (18%). Some of the measured barriers count from H₂ dissolved in the oxide, which could move that first error by 0.1 eV (6%) either way. Those are all in Si, SiGe, SiC or SiO₂, and no other material's, passivant's or step's energy was checked. r²SCAN's anharmonic X–H stretches were on average 2.6% from 12 measured ones, some of them on free surfaces. That failed our check, as it did no better between like cases than predicting no change. Against 10 measured levels of dangling bonds at Si and SiC under SiO₂, HSE06 was 0.58 eV off on average (28% of the gap). That failed our check, as it did no better between like cases than predicting no change. On Si its +1/0 levels were on average 0.31 eV too low (28%), and its 0/−1 levels 0.13 eV too high (12%). On SiC those of a C adatom over a second-layer C, which may not be the measured centre, were 2.01 eV too high (62%). Against 46 measured levels of main-group defects in bulk crystals, placed in the middle of such stacks' channels, HSE06 gave a value for 43, and was 0.13 eV off on average (7% of the gap). That missed our marks, but beat predicting no change between like cases. Against 24 measured levels of transition metals placed likewise, HSE06 was 0.18 eV off on average (13% of the gap). That passed our check. Against 9 measured levels in insulators, which are less surely assigned, HSE06 gave a value for 7, and was 0.54 eV off on average (8% of the insulator's calculated gap), mostly too low. That missed our marks, but beat predicting no change between like cases. Against 36 measured valence offsets at insulators, HSE06 was 0.73 eV off on average (36% of their size), mostly too low. That missed our marks, but beat predicting no change between like cases. HSE06's isotropic hyperfine couplings were a median of 22% from 9 measured ones. That missed our marks, but beat predicting no change between like cases."], "members": [{"member": "2 H", "note": "In HSE06's charge +4 the passivant has left the vacancy's neighbours, and bonds only to O211 and O274. That charge's energies and levels are those of the open vacancy with the passivant beside it. In HSE06's charge +3 the passivant has left the vacancy's neighbours, and bonds only to O211 and O235. That charge's energies and levels are those of the open vacancy with the passivant beside it.", "HSE06": 2.65, "HISS": 3.21, "TASK": 1.97, "r²SCAN": 1.8}, {"member": "N", "note": "In HSE06's charge +5 the passivant has left the vacancy's neighbours, and bonds only to O274 and O261. That charge's energies and levels are those of the open vacancy with the passivant beside it. In HSE06's charge +2 and +1 the passivated vacancy has moved or spread, by the test that the bare one has. Such a charge's energies and levels include that rearrangement. With the passivant: In HSE06 these atoms have left their sites in the clean stack, by up to 2.7 Å: in charge +4, N286 and O274; in charge +2 and +1, N286 and O149. The energies and levels of such a charge include that rearrangement. ", "HSE06": 1.61, "HISS": 2.12, "TASK": 0.76, "r²SCAN": 0.72}, {"member": "NH", "note": "In HSE06 these two charges are never the lowest together. In HSE06's charge +6 the group has come apart, as H287 has left it. In HSE06's charge +5 the group has come apart, as H287 has left it. In HSE06's charge +4 the group has come apart, as H287 has left it. With the passivant: In HSE06 these atoms have left their sites in the clean stack, by up to 1.7 Å: in charge +6, O228. The energies and levels of such a charge include that rearrangement. With the passivant: In charge +6 and 0 the atoms ended in different forms in HSE06 and r²SCAN, so part of their difference is one of structure. ", "HSE06": 1.39, "HISS": 1.88, "TASK": 0.63, "r²SCAN": 0.56}], "agreement": {"margin": 0.05, "HISS against HSE06": {"on_each_member's_sign": {"agree": 3, "disagree": 0}, "on_each_pair's_order": {"agree": 3, "disagree": 0}, "mean_difference": 0.52, "mean_absolute_difference_as_percent_of_the_mean_size": 27.6, "mean_absolute_difference_in_changes_between_members_as_percent_of_their_mean_size": 5.6}, "TASK against HSE06": {"on_each_member's_sign": {"agree": 3, "disagree": 0}, "on_each_pair's_order": {"agree": 3, "disagree": 0}, "mean_difference": -0.763, "mean_absolute_difference_as_percent_of_the_mean_size": 40.5, "mean_absolute_difference_in_changes_between_members_as_percent_of_their_mean_size": 13.5}, "r²SCAN against HSE06": {"on_each_member's_sign": {"agree": 3, "disagree": 0}, "on_each_pair's_order": {"agree": 3, "disagree": 0}, "mean_difference": -0.857, "mean_absolute_difference_as_percent_of_the_mean_size": 45.5, "mean_absolute_difference_in_changes_between_members_as_percent_of_their_mean_size": 4.8}}}, {"quantity": "the level +3/+2 with the passivant, in eV over the valence edge of orthorhombic Hf₀.₅Zr₀.₅O₂", "methods_and_checks": ["Plane-wave PAW DFT, with waves that fade out about a cutoff of 510 eV and end at 561, the one k-point (¼, ¼, ¼) and 0.01 eV of Gaussian smearing. The meta-GGA r²SCAN and the screened hybrid HSE06 each relaxed all the atoms, at a fixed lattice. The learned potential PET-MAD proposed the forms. Each defect is in its lowest held charge, and a group such as OH is whole unless a note says otherwise. A layer's band edges are calculated apart, in the same functional on a k-mesh, and lined up by the potential at its inner atoms. They are the bulk material's, and lack a thin layer's confinement, though a monolayer's are those of the lone sheet. A crystal's have r²SCAN's shift from spin–orbit coupling, which nothing else has, and a glass's lie in the tails of its bands. Against 10 measured activation energies of H₂'s reaction with dangling bonds and of the H's loss, with zero-point terms, HSE06 was 0.35 eV off on average (16% of their size). That missed our marks, but beat predicting no change between like cases. The others' mean misses were: HISS 0.36 eV (17%), r²SCAN 0.39 eV (18%). At the Si and Ge of a channel, its barriers counted from H₂ in the gas were on average 0.33 eV too low (21%), and its energies to free an H atom 0.48 eV too high (18%). Some of the measured barriers count from H₂ dissolved in the oxide, which could move that first error by 0.1 eV (6%) either way. Those are all in Si, SiGe, SiC or SiO₂, and no other material's, passivant's or step's energy was checked. r²SCAN's anharmonic X–H stretches were on average 2.6% from 12 measured ones, some of them on free surfaces. That failed our check, as it did no better between like cases than predicting no change. Against 10 measured levels of dangling bonds at Si and SiC under SiO₂, HSE06 was 0.58 eV off on average (28% of the gap). That failed our check, as it did no better between like cases than predicting no change. On Si its +1/0 levels were on average 0.31 eV too low (28%), and its 0/−1 levels 0.13 eV too high (12%). On SiC those of a C adatom over a second-layer C, which may not be the measured centre, were 2.01 eV too high (62%). Against 46 measured levels of main-group defects in bulk crystals, placed in the middle of such stacks' channels, HSE06 gave a value for 43, and was 0.13 eV off on average (7% of the gap). That missed our marks, but beat predicting no change between like cases. Against 24 measured levels of transition metals placed likewise, HSE06 was 0.18 eV off on average (13% of the gap). That passed our check. Against 9 measured levels in insulators, which are less surely assigned, HSE06 gave a value for 7, and was 0.54 eV off on average (8% of the insulator's calculated gap), mostly too low. That missed our marks, but beat predicting no change between like cases. Against 36 measured valence offsets at insulators, HSE06 was 0.73 eV off on average (36% of their size), mostly too low. That missed our marks, but beat predicting no change between like cases. HSE06's isotropic hyperfine couplings were a median of 22% from 9 measured ones. That missed our marks, but beat predicting no change between like cases."], "members": [{"member": "2 H", "note": "In HSE06 these two charges are never the lowest together. In HSE06's charge +4 the passivant has left the vacancy's neighbours, and bonds only to O211 and O274. That charge's energies and levels are those of the open vacancy with the passivant beside it. In HSE06's charge +3 the passivant has left the vacancy's neighbours, and bonds only to O211 and O235. That charge's energies and levels are those of the open vacancy with the passivant beside it.", "HSE06": 1.1, "HISS": 1.58, "TASK": 0.17, "r²SCAN": 0.23}, {"member": "H", "note": "In HSE06 these two charges are never the lowest together. In HSE06's charge +3 the passivant has left the vacancy's neighbours, and bonds only to O211. That charge's energies and levels are those of the open vacancy with the passivant beside it. In HSE06's charge +2 the passivant has left the vacancy's neighbours, and bonds only to O137. That charge's energies and levels are those of the open vacancy with the passivant beside it.", "HSE06": 4.21, "HISS": 4.86, "TASK": 3.86, "r²SCAN": 3.36}, {"member": "N", "note": "In HSE06 these two charges are never the lowest together. In HSE06's charge +5 the passivant has left the vacancy's neighbours, and bonds only to O274 and O261. That charge's energies and levels are those of the open vacancy with the passivant beside it. In HSE06's charge +2 and +1 the passivated vacancy has moved or spread, by the test that the bare one has. Such a charge's energies and levels include that rearrangement. With the passivant: In HSE06 these atoms have left their sites in the clean stack, by up to 2.7 Å: in charge +4, N286 and O274; in charge +2 and +1, N286 and O149. The energies and levels of such a charge include that rearrangement. ", "HSE06": 1.47, "HISS": 2.06, "TASK": 0.97, "r²SCAN": 0.74}], "agreement": {"margin": 0.05, "HISS against HSE06": {"on_each_member's_sign": {"agree": 3, "disagree": 0}, "on_each_pair's_order": {"agree": 3, "disagree": 0}, "mean_difference": 0.573, "mean_absolute_difference_as_percent_of_the_mean_size": 25.4, "mean_absolute_difference_in_changes_between_members_as_percent_of_their_mean_size": 5.5}, "TASK against HSE06": {"on_each_member's_sign": {"agree": 3, "disagree": 0}, "on_each_pair's_order": {"agree": 3, "disagree": 0}, "mean_difference": -0.593, "mean_absolute_difference_as_percent_of_the_mean_size": 26.3, "mean_absolute_difference_in_changes_between_members_as_percent_of_their_mean_size": 18.6}, "r²SCAN against HSE06": {"on_each_member's_sign": {"agree": 3, "disagree": 0}, "on_each_pair's_order": {"agree": 3, "disagree": 0}, "mean_difference": -0.817, "mean_absolute_difference_as_percent_of_the_mean_size": 36.1, "mean_absolute_difference_in_changes_between_members_as_percent_of_their_mean_size": 4.5}}}, {"quantity": "the level 0/−1 with the passivant, in eV over the valence edge of orthorhombic Hf₀.₅Zr₀.₅O₂", "methods_and_checks": ["Plane-wave PAW DFT, with waves that fade out about a cutoff of 510 eV and end at 561, the one k-point (¼, ¼, ¼) and 0.01 eV of Gaussian smearing. The meta-GGA r²SCAN and the screened hybrid HSE06 each relaxed all the atoms, at a fixed lattice. The learned potential PET-MAD proposed the forms. Each defect is in its lowest held charge, and a group such as OH is whole unless a note says otherwise. A layer's band edges are calculated apart, in the same functional on a k-mesh, and lined up by the potential at its inner atoms. They are the bulk material's, and lack a thin layer's confinement, though a monolayer's are those of the lone sheet. A crystal's have r²SCAN's shift from spin–orbit coupling, which nothing else has, and a glass's lie in the tails of its bands. Against 10 measured activation energies of H₂'s reaction with dangling bonds and of the H's loss, with zero-point terms, HSE06 was 0.35 eV off on average (16% of their size). That missed our marks, but beat predicting no change between like cases. The others' mean misses were: HISS 0.36 eV (17%), r²SCAN 0.39 eV (18%). At the Si and Ge of a channel, its barriers counted from H₂ in the gas were on average 0.33 eV too low (21%), and its energies to free an H atom 0.48 eV too high (18%). Some of the measured barriers count from H₂ dissolved in the oxide, which could move that first error by 0.1 eV (6%) either way. Those are all in Si, SiGe, SiC or SiO₂, and no other material's, passivant's or step's energy was checked. r²SCAN's anharmonic X–H stretches were on average 2.6% from 12 measured ones, some of them on free surfaces. That failed our check, as it did no better between like cases than predicting no change. Against 10 measured levels of dangling bonds at Si and SiC under SiO₂, HSE06 was 0.58 eV off on average (28% of the gap). That failed our check, as it did no better between like cases than predicting no change. On Si its +1/0 levels were on average 0.31 eV too low (28%), and its 0/−1 levels 0.13 eV too high (12%). On SiC those of a C adatom over a second-layer C, which may not be the measured centre, were 2.01 eV too high (62%). Against 46 measured levels of main-group defects in bulk crystals, placed in the middle of such stacks' channels, HSE06 gave a value for 43, and was 0.13 eV off on average (7% of the gap). That missed our marks, but beat predicting no change between like cases. Against 24 measured levels of transition metals placed likewise, HSE06 was 0.18 eV off on average (13% of the gap). That passed our check. Against 9 measured levels in insulators, which are less surely assigned, HSE06 gave a value for 7, and was 0.54 eV off on average (8% of the insulator's calculated gap), mostly too low. That missed our marks, but beat predicting no change between like cases. Against 36 measured valence offsets at insulators, HSE06 was 0.73 eV off on average (36% of their size), mostly too low. That missed our marks, but beat predicting no change between like cases. HSE06's isotropic hyperfine couplings were a median of 22% from 9 measured ones. That missed our marks, but beat predicting no change between like cases."], "members": [{"member": "2 N in place of 2 O beside it", "note": "With the passivant: In charge −2 the atoms ended in different forms in HSE06 and r²SCAN, so part of their difference is one of structure.", "HSE06": 5.42, "HISS": 6.17, "TASK": 5.01, "r²SCAN": 4.6}, {"member": "N", "note": "In HSE06 these two charges are never the lowest together. In HSE06's charge +5 the passivant has left the vacancy's neighbours, and bonds only to O274 and O261. That charge's energies and levels are those of the open vacancy with the passivant beside it. In HSE06's charge +2 and +1 the passivated vacancy has moved or spread, by the test that the bare one has. Such a charge's energies and levels include that rearrangement. With the passivant: In HSE06 these atoms have left their sites in the clean stack, by up to 2.7 Å: in charge +4, N286 and O274; in charge +2 and +1, N286 and O149. The energies and levels of such a charge include that rearrangement. ", "HSE06": 2.41, "HISS": 3.19, "TASK": 1.72, "r²SCAN": 1.73}], "agreement": {"margin": 0.05, "HISS against HSE06": {"on_each_member's_sign": {"agree": 2, "disagree": 0}, "on_each_pair's_order": {"agree": 1, "disagree": 0}, "mean_difference": 0.765, "mean_absolute_difference_as_percent_of_the_mean_size": 19.5, "mean_absolute_difference_in_changes_between_members_as_percent_of_their_mean_size": 1.0}, "TASK against HSE06": {"on_each_member's_sign": {"agree": 2, "disagree": 0}, "on_each_pair's_order": {"agree": 1, "disagree": 0}, "mean_difference": -0.55, "mean_absolute_difference_as_percent_of_the_mean_size": 14.0, "mean_absolute_difference_in_changes_between_members_as_percent_of_their_mean_size": 9.3}, "r²SCAN against HSE06": {"on_each_member's_sign": {"agree": 2, "disagree": 0}, "on_each_pair's_order": {"agree": 1, "disagree": 0}, "mean_difference": -0.75, "mean_absolute_difference_as_percent_of_the_mean_size": 19.2, "mean_absolute_difference_in_changes_between_members_as_percent_of_their_mean_size": 4.7}}}, {"quantity": "the level +5/+4 with the passivant, in eV over the valence edge of orthorhombic Hf₀.₅Zr₀.₅O₂", "methods_and_checks": ["Plane-wave PAW DFT, with waves that fade out about a cutoff of 510 eV and end at 561, the one k-point (¼, ¼, ¼) and 0.01 eV of Gaussian smearing. The meta-GGA r²SCAN and the screened hybrid HSE06 each relaxed all the atoms, at a fixed lattice. The learned potential PET-MAD proposed the forms. Each defect is in its lowest held charge, and a group such as OH is whole unless a note says otherwise. A layer's band edges are calculated apart, in the same functional on a k-mesh, and lined up by the potential at its inner atoms. They are the bulk material's, and lack a thin layer's confinement, though a monolayer's are those of the lone sheet. A crystal's have r²SCAN's shift from spin–orbit coupling, which nothing else has, and a glass's lie in the tails of its bands. Against 10 measured activation energies of H₂'s reaction with dangling bonds and of the H's loss, with zero-point terms, HSE06 was 0.35 eV off on average (16% of their size). That missed our marks, but beat predicting no change between like cases. The others' mean misses were: HISS 0.36 eV (17%), r²SCAN 0.39 eV (18%). At the Si and Ge of a channel, its barriers counted from H₂ in the gas were on average 0.33 eV too low (21%), and its energies to free an H atom 0.48 eV too high (18%). Some of the measured barriers count from H₂ dissolved in the oxide, which could move that first error by 0.1 eV (6%) either way. Those are all in Si, SiGe, SiC or SiO₂, and no other material's, passivant's or step's energy was checked. r²SCAN's anharmonic X–H stretches were on average 2.6% from 12 measured ones, some of them on free surfaces. That failed our check, as it did no better between like cases than predicting no change. Against 10 measured levels of dangling bonds at Si and SiC under SiO₂, HSE06 was 0.58 eV off on average (28% of the gap). That failed our check, as it did no better between like cases than predicting no change. On Si its +1/0 levels were on average 0.31 eV too low (28%), and its 0/−1 levels 0.13 eV too high (12%). On SiC those of a C adatom over a second-layer C, which may not be the measured centre, were 2.01 eV too high (62%). Against 46 measured levels of main-group defects in bulk crystals, placed in the middle of such stacks' channels, HSE06 gave a value for 43, and was 0.13 eV off on average (7% of the gap). That missed our marks, but beat predicting no change between like cases. Against 24 measured levels of transition metals placed likewise, HSE06 was 0.18 eV off on average (13% of the gap). That passed our check. Against 9 measured levels in insulators, which are less surely assigned, HSE06 gave a value for 7, and was 0.54 eV off on average (8% of the insulator's calculated gap), mostly too low. That missed our marks, but beat predicting no change between like cases. Against 36 measured valence offsets at insulators, HSE06 was 0.73 eV off on average (36% of their size), mostly too low. That missed our marks, but beat predicting no change between like cases. HSE06's isotropic hyperfine couplings were a median of 22% from 9 measured ones. That missed our marks, but beat predicting no change between like cases."], "members": [{"member": "N", "note": "In HSE06's charge +5 the passivant has left the vacancy's neighbours, and bonds only to O274 and O261. That charge's energies and levels are those of the open vacancy with the passivant beside it. In HSE06's charge +2 and +1 the passivated vacancy has moved or spread, by the test that the bare one has. Such a charge's energies and levels include that rearrangement. With the passivant: In HSE06 these atoms have left their sites in the clean stack, by up to 2.7 Å: in charge +4, N286 and O274; in charge +2 and +1, N286 and O149. The energies and levels of such a charge include that rearrangement. ", "HSE06": 1.34, "HISS": 1.75, "TASK": 0.77, "r²SCAN": 0.55}, {"member": "NH", "note": "In HSE06 these two charges are never the lowest together. In HSE06's charge +6 the group has come apart, as H287 has left it. In HSE06's charge +5 the group has come apart, as H287 has left it. In HSE06's charge +4 the group has come apart, as H287 has left it. With the passivant: In HSE06 these atoms have left their sites in the clean stack, by up to 1.7 Å: in charge +6, O228. The energies and levels of such a charge include that rearrangement. With the passivant: In charge +6 and 0 the atoms ended in different forms in HSE06 and r²SCAN, so part of their difference is one of structure. ", "HSE06": 1.49, "HISS": 2.01, "TASK": 0.81, "r²SCAN": 0.7}], "agreement": {"margin": 0.05, "HISS against HSE06": {"on_each_member's_sign": {"agree": 2, "disagree": 0}, "on_each_pair's_order": {"agree": 1, "disagree": 0}, "mean_difference": 0.465, "mean_absolute_difference_as_percent_of_the_mean_size": 32.9, "mean_absolute_difference_in_changes_between_members_as_percent_of_their_mean_size": 73.3}, "TASK against HSE06": {"on_each_member's_sign": {"agree": 2, "disagree": 0}, "on_each_pair's_order": {"agree": 0, "disagree": 0, "too_close_to_tell": 1}, "mean_difference": -0.625, "mean_absolute_difference_as_percent_of_the_mean_size": 44.2, "mean_absolute_difference_in_changes_between_members_as_percent_of_their_mean_size": 73.3}, "r²SCAN against HSE06": {"on_each_member's_sign": {"agree": 2, "disagree": 0}, "on_each_pair's_order": {"agree": 1, "disagree": 0}, "mean_difference": -0.79, "mean_absolute_difference_as_percent_of_the_mean_size": 55.8, "mean_absolute_difference_in_changes_between_members_as_percent_of_their_mean_size": 0.0}}}]}